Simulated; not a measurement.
{"fragment": "CH3CH2I", "formula": "C2H5I", "covered_by": "Me-amd*, 5 in the cell, or 3.1 a nm²", "abbreviations": {"Me-amd": "N,N'-dimethylacetamidinate, C4H9N2"}, "face": "Ru(0001)", "about": "Part of a network of reactions for the thermal atomic layer deposition of Ru on itself. The slab was cut from the crystal at rev-vdW-DF2's lattice (a = 2.711, c = 4.276 Å), and is 6.4 Å thick, with its lowest 50% of atoms held. In rev-vdW-DF2's tests of this slab with Cl, CO and an adatom, a finer k-mesh than the energies' moved an energy of adsorption by up to 0.01 eV (0.5%), a wider cell (where the site was the same) by 0.01 eV (0.6%), and more held layers by 0.07 eV (3.3%), where the percentages are of those energies' mean size.", "method": "Plane-wave PAW DFT in our DFT code. rev-vdW-DF2 made the structures and vibrations, from starts that learned potentials proposed, and r²SCAN+rVV10, optB88-vdW and RPBE are single points on those structures. optB88-vdW is close kin to rev-vdW-DF2, so their agreement shows little. RPBE has no dispersion, so it binds large fragments too weakly, to the slab and to each other. A star marks what is adsorbed. Energies are electronic, with no zero-point energy unless they say so. PET-MAD ran with D3 dispersion. The slab is Ru100, with its lowest 50 atoms held, in a cell of 1.59 nm² by 27.5 Å, with a dipole correction. Its k-mesh is 2×2 shifted for structures and 3×3 shifted for energies, which are extrapolated from a Gaussian smearing of 0.2 eV. Each energy had a search for lower electronic states. rev-vdW-DF2's also tested for a magnet, and the other methods have spin only where it found one. In a bond or a structure the slab's atoms are marked (s) and the layer's (l), and z is from the slab's highest atom under the layer alone. Atoms count as bonded within 1.22 times the sum of their covalent radii plus 0.1 Å, and hollows of different stacking aren't told apart. Wavenumbers are with the slab held still, so by the reduced mass the stretch of a bond to one of its atoms is too low, by up to about half where that atom is much the lighter. The layer is held still too, so the stretch of a heavy atom's bond to one of its light atoms can be several times too low. The layer's copies are spectators, and whatever the equation names is added to them. Every structure has that same count, which stay whole on the slab but are arranged anew, and its energy is taken against the layer alone, as its own search arranged it, which needn't be the lowest way. What is added can squeeze the spectators into the rest of a small cell, which can cost more than on a wide face at this coverage. Only a metal atom that is added, bare or in a complex, may bond to spectators, and not if one of its ligands is their like. Any other bond to one counts as another species, and so as another step. Whether such a layer would form, or last at a process's temperature, isn't tested here.", "the_layer_alone_in_rev-vdW-DF2": {"copies_by_their_bonds": {"N to 1 Ru (×2)": 3, "N to 1 Ru; N to 2 Ru": 2}}, "known_errors": ["Against 9 binding energies of H, O and small molecules on Ru, Rh and Ir, derived from measurements, the mean absolute error was 0.33 eV (29% of the mean size) in rev-vdW-DF2, 0.49 (43%) in r²SCAN+rVV10, 0.33 (29%) in optB88-vdW and 0.29 (25%) in RPBE. In rev-vdW-DF2, all of them were too strong. RPBE's error is mostly that of NH₃ and two alkanes, which it binds too weakly or not at all. In rev-vdW-DF2, 7 differences between them of over 0.2 eV (0.61 on average) were 25% off, and 100% had the right sign. So rev-vdW-DF2 missed our pass mark (0.2 eV and 25%, with differences under 50% off and 85% right in sign). Trends between faces are barely tested. No measured case had a halogen, a precursor or a large ligand, or was on Mo or a compound.", "That check is of clean faces. Among spectators only two values were checked, water's binding among O on Ru and CO's barrier to burning among O on Rh (with 0.44 of a layer, against the measured 0.5), and the mean absolute error was 0.18 eV (20% of the mean size) in rev-vdW-DF2, 0.33 (37%) in r²SCAN+rVV10, 0.18 (21%) in optB88-vdW and 0.27 (30%) in RPBE. These are too few for a pass.", "A lower arrangement may exist. A fragment that is no step's reactant has seldom had such a start.", "Of 161 random states and tops on covered faces, a search twice as long from another seed found one lower by over 0.1 eV for 29 (18%), by 1.12 eV at most, and only a higher one for 25. It found one for 1 of the 2 that had none.", "In 14 random cases with no spin in the narrower cells, VASP's r²SCAN+rVV10 gave the saddles' heights over their two ends within 0.008 eV of this program's on average (1.0% of their mean size), and 0.04 eV at worst."], "search": "The learned potential PET-MAD relaxed 73 starts, and then 48 changes to the lowest. Some were set aside, as two spectators came within bonding distance (1 start); a spectator broke up (1 start). Another learned potential relaxed the lowest again. DFT relaxed 4 of the proposed structures.", "reaction": "CH3CH2I(g) → CH3CH2I*", "its_energy_eV": {"covered": {"rev-vdW-DF2": -0.6, "r²SCAN+rVV10": -0.86, "optB88-vdW": -0.63, "RPBE": 1.46, "range": "2.32 eV, 261% of their mean size (0.26 eV without RPBE)", "signs": "differ, but only by RPBE's"}, "clean": {"rev-vdW-DF2": -1.43, "r²SCAN+rVV10": -1.64, "optB88-vdW": -1.4, "RPBE": -0.44}}, "rise_from_the_clean_face_eV": {"rev-vdW-DF2": 0.83, "r²SCAN+rVV10": 0.78, "optB88-vdW": 0.77, "RPBE": 1.9, "range": "1.13 eV, 106% of their mean size (0.06 eV without RPBE)", "signs": "agree"}, "in_rev-vdW-DF2": {"bonded": "I to 3 Ru", "bonded_on_the_clean_face": "I to 3 Ru", "bonds_to_the_slab_Å": {"I8–Ru(s)": [2.73, 2.77, 2.93]}, "own_bonds_Å": {"C1–H2": 1.11, "C1–H3": 1.11, "C1–H4": 1.1, "C1–C5": 1.49, "C5–H6": 1.1, "C5–H7": 1.1, "C5–I8": 2.49}, "bader_charge_e": -0.17, "bader_charges_e": {"C1": 0.01, "H2": -0.01, "H3": 0.01, "H4": 0.01, "C5": -0.14, "H6": -0.01, "H7": -0.01, "I8": -0.01}, "work_function_eV": {"the_layer_alone": 2.63, "with_it": 2.67}, "wavenumbers_cm-1": "48 64 81 83 111 143 170 181 250 586 818 830 996 1054 1171 1347 1409 1414 1419 2861 2915 2959 2982 3054", "to_the_nearest_spectators_Å": ["H3–H(l) 2.11", "H4–H(l) 2.22", "C1–H(l) 2.98"], "structure_Å": "C1 0.00 0.00 3.50; H2 0.66 0.48 4.25; H3 -0.31 0.79 2.79; H4 0.61 -0.70 2.91; C5 -1.18 -0.67 4.11; H6 -0.99 -1.61 4.65; H7 -1.88 -0.02 4.66; I8 -2.64 -1.45 2.25; Ru(s) -1.46 -2.27 -0.08; Ru(s) -2.82 0.05 -0.07; Ru(s) -4.20 -2.29 -0.09; H(l) 0.11 2.81 2.34; H(l) 2.72 -1.22 3.35; H(l) 2.25 1.62 2.41"}, "notes": ["Some of the clean face's values are from a cell of another width."], "run_times": ["a search for a fragment's layers with the learned potential PET-MAD (220 atoms): 5,787 s on 16 vCPUs (AMD EPYC).", "anneals by molecular dynamics, and relaxations with a learned potential, and not DFT (175 atoms): 136 s on one shared H100.", "relaxations with a learned potential, and not DFT, 2 runs (175 to 183 atoms): 2 to 3 s each on one shared H100.", "rev-vdW-DF2 relaxation of a slab in our DFT code, 8 runs (175 to 183 atoms): 212 to 833 s each on 16 vCPUs (AMD EPYC, Intel Xeon).", "rev-vdW-DF2 single point on a slab in our DFT code, with a search for lower electronic states, 2 runs (175 atoms): 83 to 777 s each on 16 vCPUs (AMD EPYC).", "a search for a fragment's poses with the learned potential PET-MAD (108 atoms): 499 s on 16 vCPUs (AMD EPYC).", "a search for a fragment's poses among spectators with the learned potential PET-MAD (183 atoms): 1,036 s on 16 vCPUs (AMD EPYC).", "a run of our DFT code that needed more memory, 2 runs (175 to 183 atoms): 301 to 310 s each on 16 vCPUs (AMD EPYC).", "rev-vdW-DF2 single point on a slab in our DFT code, with a search for lower electronic states, 2 runs (175 to 183 atoms): 473 to 1,927 s each on 32 vCPUs (AMD EPYC, Intel Xeon).", "r²SCAN+rVV10 single point on a slab in our DFT code, with a search for lower electronic states, 2 runs (175 to 183 atoms): 572 to 1,333 s each on 16 vCPUs (AMD EPYC).", "optB88-vdW single point on a slab in our DFT code, with a search for lower electronic states, 2 runs (175 to 183 atoms): 197 to 544 s each on 16 vCPUs (AMD EPYC, Intel Xeon).", "RPBE single point on a slab in our DFT code, with a search for lower electronic states, 2 runs (175 to 183 atoms): 114 to 417 s each on 16 vCPUs (AMD EPYC, Intel Xeon).", "rev-vdW-DF2 force constants of an adsorbate by finite differences in our DFT code, 2 runs (183 atoms): 1,141 to 1,201 s each on 16 vCPUs (AMD EPYC)."]}